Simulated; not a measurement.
{"formula": "YbNiGa", "space_group": "Pnma", "property": "relaxed structure and formation energy", "method": {"name": "r²SCAN", "program": "our DFT code", "known_error": "On alloys and other crystals with few anions or none in our tests, it missed measured formation enthalpies by 0.05 eV per atom and volumes by 1.5% on average. Its competing phases and elements may have used any of our builds. Put on one zero, their energies agreed within 0.13 meV per atom in nine of ten, but about one magnetic run in fifty ended in another state."}, "notes": ["One compound that might be among its lowest competing phases, Yb₂Ni₅Ga₅ (structure by analogy, space group Pm, with 36 atoms in its primitive cell), went uncalculated, so the energy above the hull may be too low.", "A learned potential took the relaxation's first steps, and DFT finished it. No distortion of lower symmetry was looked for, except any that an order of spins or orbitals brings, so the crystal may be unstable against one.", "The values with spin–orbit coupling rest on a further run, with no atom moved. All the others leave it out. In our tests on six compounds, our DFT code and VASP differed by 0.01 eV per atom on average in the coupling's effect on the formation energy.", "The hull is built from a list of measured and predicted phases of these elements, in the same method. Most of those were relaxed by a learned potential and then loosely by DFT, which in a few left the potential's cell as it was.", "In our tests the cohesive energies of 22 transition metals missed by 0.4 eV per atom on average, and a compound carries its elements' errors in proportion.", "The states at the Fermi level are averaged over about 0.1 eV.", "The formation energy is relative to fcc Yb, ferromagnetic fcc Ni and α-Ga.", "r²SCAN binds trivalent Yb too weakly, by about 0.6 eV for each Yb atom beyond its usual error, and divalent YbCl₂ by 0.4, in our tests against measurement. It also puts Yb's filled 4f levels too high, which narrows the gap of a compound of divalent Yb or closes it."], "caution": "Some of these results are doubtful; see the notes after them.", "structure": {"cell": {"a": 6.772, "b": 4.214, "c": 7.303}, "sites": [["Yb", "4c", 0.0181, 0.25, 0.1885], ["Ni", "4c", 0.2945, 0.25, 0.8952], ["Ga", "4c", 0.1668, 0.25, 0.5742]], "relaxed_in": "r²SCAN", "before_relaxation": {"source": "a calculated one from the Materials Project", "space_group": "Pnma", "cell": {"a": 6.927, "b": 4.181, "c": 7.327}, "sites": [["Yb", "4c", 0.0189, 0.25, 0.1862], ["Ni", "4c", 0.3025, 0.25, 0.8956], ["Ga", "4c", 0.1668, 0.25, 0.5772]]}}, "values": {"formation_energy_eV_per_atom": -0.558, "energy_above_hull_meV_per_atom": 0, "cohesive_energy_eV_per_atom": 3.73, "band_gap_eV": 0.0, "states_at_fermi_level_per_eV_per_atom": 1.08, "unenhanced_sommerfeld_coefficient_mJ_per_K2_per_mol_of_atoms": 2.55, "density_g_per_cm3": 9.61, "volume_Å3_per_atom": 17.37, "magnetic_order": "none", "formation_energy_with_spin_orbit_eV_per_atom": -0.585, "band_gap_with_spin_orbit_eV": 0.0, "states_at_fermi_level_with_spin_orbit_per_eV_per_atom": 1.72, "dimensions_of_bonding": 3, "is_polar": false, "nearest_neighbours_Å": {"Ni–Ga": 2.49, "Yb–Ni": 2.84}, "neighbours": {"Yb": "6 Ni at 2.84 to 3.40 Å, 6 Ga at 2.99 to 3.11 Å and 4 Yb (2 at 3.48 and 2 at 3.50 Å)", "Ni": "4 Ga (2 at 2.49, 1 at 2.50 and 1 at 2.53 Å) and 5 Yb (1 at 2.84, 2 at 2.89 and 2 at 3.05 Å)", "Ga": "4 Ni (2 at 2.49, 1 at 2.50 and 1 at 2.53 Å) and 6 Yb at 2.99 to 3.11 Å"}, "shortest_distances_of_other_pairs_Å": {"Ga–Ga": 3.27, "Ni–Ni": 3.81}, "lowest_mixture_of_other_formulas": [{"formula": "Yb3Ni4Ga4", "space_group": "I-43m", "share_of_atoms": 0.611, "formation_energy_eV_per_atom": -0.557, "structure_is_by_analogy": true}, {"formula": "Yb3Ni2Ga2", "space_group": "Pbcm", "share_of_atoms": 0.389, "formation_energy_eV_per_atom": -0.536, "structure_is_by_analogy": true}], "energy_above_that_mixture_meV_per_atom": -9}, "notes_on_the_results": {"notes": ["Learned potentials relaxed some other structures of this formula and put them higher, and DFT didn't calculate them, so one may still be lower.", "No lower state came from starting with parallel or opposed spins.", "Spin–orbit coupling's change in the states at the Fermi level is so large that it may come from a sharp peak in the density of states, and is then unreliable."]}, "run_times": {"relaxation_and_ground_state": ["Our DFT code, r²SCAN single point, 9 runs (12 atoms): from 15 s (160 k-points, light settings) to 37 s (160 k-points, spin-polarised, light settings) on 4 vCPUs (AMD EPYC), summing to 3.9 min.", "Our DFT code, r²SCAN single point, 4 runs: from 12 s (12 atoms, 450 k-points) to 39 s (24 atoms, 96 k-points, spin-polarised, light settings) on 16 vCPUs (AMD EPYC), summing to 95 s.", "Our DFT code, r²SCAN relaxation (12 atoms, 200 k-points, 8 steps): 19 s on 16 vCPUs (AMD EPYC).", "Our DFT code, r²SCAN single point with band energies (12 atoms, 224 k-points, bands at 204 k-points): 21 s on 16 vCPUs (AMD EPYC).", "Our DFT code, r²SCAN single point with density of states (12 atoms, 108 k-points, 864-point k-mesh for the density of states): 15 s on 16 vCPUs (AMD EPYC).", "Our DFT code, r²SCAN+SOC single point with density of states (12 atoms, 108 k-points, 864-point k-mesh for the density of states): 62 s on 16 vCPUs (AMD EPYC).", "Together these used 72 vCPU-minutes."]}}